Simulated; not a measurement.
{"title": "Selective deposition: Ru(tmm)(CO)₃ [tricarbonyl(trimethylenemethane)ruthenium] on a layer of the inhibitor SiMe₃(NMe₂) [(dimethylamino)trimethylsilane] on amorphous WO₃ with 4.1 OH per nm² (a model of tungsten's native oxide)", "layer": {"each_molecule_binds_by": "SiMe₃(NMe₂) + H* → SiC₃H₉* + C₂H₇N", "molecules_in_the_full_cell": 4, "molecules_per_nm2": 2.7, "note": "The layer is taken as given here, whether or not it would form and last at a process's temperature."}, "notation": "A star marks what is bound to the surface, and an inhibitor's group is written as its formula in square brackets.", "series": [{"series": "Selective deposition: Ru(tmm)(CO)₃ [tricarbonyl(trimethylenemethane)ruthenium] on a layer of SiMe₃(NMe₂) [(dimethylamino)trimethylsilane] on each surface", "what_changes": "the surface"}, {"series": "Selective deposition: each precursor on a layer of SiMe₃(NMe₂) [(dimethylamino)trimethylsilane] on amorphous WO₃ with 4.1 OH per nm² (a model of tungsten's native oxide)", "what_changes": "the precursor"}, {"series": "Selective deposition: Ru(tmm)(CO)₃ [tricarbonyl(trimethylenemethane)ruthenium] on a layer of each inhibitor on amorphous WO₃ with 4.1 OH per nm² (a model of tungsten's native oxide)", "what_changes": "the inhibitor"}], "method": {"slab": "The slab is a free film of fixed area, which a learned potential quenched from the melt, gave three split water molecules on top, and annealed. r²SCAN+rVV10 then relaxed it, and found no lower form in three anneals of 2 ps from 700 K. Its lower part is held, and its back is bare. Learned potentials proposed the layer's packing. For this record DFT relaxed all but the 41 held atoms of the slab's 153 (W₂₄Si₄C₁₂H₃₈O₇₅), in a periodic cell of 13.00 by 13.00 Å at 120° (1.46 nm²) that is 32.5 Å high. Those atoms and that height are the full layer's.", "dft": "Plane-wave PAW DFT, with a cutoff of 540 eV (around which the plane waves fade out), the Γ point alone, Gaussian smearing of 0.01 eV and a dipole correction. Each gas is one molecule in a box, at the same cutoff. Structures were converged on r²SCAN+rVV10's own forces, to 0.05 eV/Å, or at worst 0.1, unless a doubt says otherwise, by our optimiser, in which a learned potential only chooses the next point. Each energy is then a single point with a search for lower electronic states, magnetic ones included. The values in HSE06-D3(BJ), optB88-vdW, rev-vdW-DF2 and ωB97M-V are such single points on r²SCAN+rVV10's structures, and not those methods' own minima or saddles.", "search": "The structures were proposed by the potential PET-MAD (PET-MAD-S 1.6, learned from r²SCAN without spin), with D3(BJ) added. For binding, the whole precursor was dropped on the layer from up to 32 starts, and the lowest were briefly annealed with the layer. A reaction's own start counts as bound too, unless the potential's way in to it has a hump that would hinder it. A lower start behind such a hump is noted, or listed as a reaction if it binds by over 1.8 eV. Each search's energies count from the lowest, in DFT, of a few forms of the layer alone, among them any lower one that it had itself made. These reactions were searched, unless a note says otherwise: the sort that is fastest on the clean face and up to two others, at the roomiest places that the layer leaves, and the likeliest of a few sorts of attack on the inhibitor. For each, the precursor was lowered into the layer from up to 32 starts, held with its bonds half made, and annealed. The lowest structures were climbed to saddles, or scanned along those bonds. Where the top was low, the precursor was also drawn back out by stages, to look for a higher point on its way in. DFT then converged the best path's top and its products, but didn't follow the path between them. A saddle has a negative curvature in DFT along the reacting bonds, and may have soft unstable motions besides. Where none was reached, the top is a structure that springs held, without the springs' energy, which can lie above or below the true saddle. Where the way in has a top too, the values are for the one whose free energy at 500 K is estimated to be higher, and each rate takes whichever is higher by its own method and temperature. A second learned potential also annealed some of the best structures, and its structure is used where DFT found that clearly lower. A lower pose or path, or another reaction altogether, may exist.", "warnings": "The optimiser's points go through the program's interface for dynamics, which can warn of a trajectory's energy whenever the search jumps to an unrelated structure. A real change of electronic state at a given structure shows against its single point, and is then listed as a doubt.", "states": "All of these are r²SCAN+rVV10's, unless a key names another method. An atom's number is its place in the cell, and a bonded neighbour is any atom within about 1.3 times the sum of the covalent radii, which at a saddle can be a mere contact. Energies count from the surface before the step, with any arriving gas far away. A slab's gap and edges are those of the whole thin slab at its k-points, surface states and underside included, so they aren't the material's own. The dipole is the whole cell's, and is positive where its positive end is on top. The room above a site is the mean distance to the inhibitors' nearest heavy atom from points 1.5, 3 and 4.5 Å above it, each counted up to 6 Å. Positions are those of the precursor and the atoms that hold it, with the vacuum along +z.", "rates": "Rates are by transition-state theory, from each named method's energies on r²SCAN+rVV10's structures, with a value for each temperature. The spread is the range of the methods' logarithms. rev-vdW-DF2 and optB88-vdW are close kin, so their agreement shows little. Gases are ideal, with their translation, rigid rotation, symmetry number and spin. Calculated vibrations are r²SCAN+rVV10's harmonic ones, of the whole molecule and of the surface's light atoms that it engages. A small imaginary one counts as real, and any under 50 cm⁻¹ is raised to that. Estimated vibrations come from a rule of ours, which turns a gas's rigid motions into soft vibrations and is fitted to calculated ones, so their prefactors are only typical ones. On 919 calculated states, most of them outside that fit, it misses the free energy's thermal part by 12% on average (about 13-fold in a rate at 280 °C), and by far more with bulky ligands, so it's shifted to match a like calculated state where there is one. For a bulky precursor that is bonded or reacting on an insulator's layer, that shift instead comes from fits of ours to how tightly its structure is held, made on about 4,000 calculated states. With each face left out in turn, they miss those states' thermal part by 5% on average (about threefold in a rate at 250 °C). They're less sure in the most crowded states, and at a top that is no saddle. Every site is taken to cover 0.2 nm², to match the calculated one, to ignore its neighbours and to trap each molecule that strikes it while it's empty. Desorption follows from that by detailed balance. “At once” marks a constant over kT/h, about 10¹³ s⁻¹, where this theory fails and no spread is given. A reaction's rate is how fast an unreacted site is converted for good, if that were its only reaction. A product can fall back until its by-product leaves, or until a further step uses it up, which is assumed to take a second. Only the time that a site spends unreacted is counted, so a rate can exceed that step's. The rate includes the wait for a molecule, so it can't exceed the collisions, and methods that all reach that limit may still differ on the barrier. Tunnelling, other conformers and a weakly bound molecule's free gliding are left out, so the spread isn't the whole error. These are single steps on an ideal face, and not rates of growth."}, "known_errors": ["This method's transition states missed our check against measurements: r²SCAN+rVV10 put 18 of 19, mostly of small molecules on silicon and metals, lower against the gas than experiments do, and was off by 0.38 eV on average (76% of their mean size, or 3.7 decades in a rate at 250 °C), and rev-vdW-DF2 by 0.30 eV (59%). A second check judged r²SCAN+rVV10's mean errors by pass marks that we fixed beforehand. Its measurements are mostly of small molecules, and its desorptions mostly of weakly bound ones, near 200 K. The 55 free-energy barriers to desorption from metals were 22% off, mostly too high, which passes, but is no better than guessing one value for all (rev-vdW-DF2 was 30% off, mostly too low, and misses). Without Au and Ag r²SCAN+rVV10's error is 32%, which would miss. The 31 on bare oxides and graphite were 18% off, which passes (rev-vdW-DF2 was 29% off, and misses). The 20 prefactors of desorption were 1.5 decades off, mostly too high, which only just passes, but is no better than guessing one value for all. The 16 free-energy barriers to a first reaction on metals were 26% off, mostly too low, which misses (rev-vdW-DF2 was 26% off, mostly too low, and misses). The 14 free-energy barriers to a layer's decomposition on metals were 51% off, mostly too high, which misses, and is no better than guessing one value for all (rev-vdW-DF2 was 50% off, and misses). The worst was four times too high, in a perfect layer that left its fragments no free site, and 3 more layers gave no value. The 10 chances that a precursor reacts at a collision were 4.2 decades off, too high in 8, which misses, and is no better than guessing one value for all (rev-vdW-DF2 was 4.0 decades off, too high in 8, and misses). About half of those references are our estimates from the dose that saturates a face, whereas the calculation is for its best site. The 12 chances that H₂ or CH₄ reacts at a collision with a metal were 1.6 decades off, too high in 12, which passes (rev-vdW-DF2 was 1.0 decades off, too high in 10, and passes). The 43 full layers' densities were 27% off, which misses. On metals the outcome was right for 42 of 43 molecules that react on heating, and 18 of 27 that leave whole, which misses. Another 5 of its slowest cases hadn't ended. No rate was checked for a precursor of Mo, Ru or Hf, on a native oxide, or for any precursor on a layer.", "The layer is one packing in a small periodic cell, on an ideal slab, and a missing molecule repeats in every cell. A real layer has a range of gaps, and boundaries and dirt, and can spread aside to make room. A co-reactant can also change it, as by hydrolysing a silane's remaining ligands. So these numbers don't say whether a real film grows. No barrier in a layer has been checked against a measurement.", "Forty cases on layers were searched again, from another seed and with twice the effort. In r²SCAN+rVV10, 76 bound states moved by 0.06 eV on average (5% of the binding), and three were lower by 0.2 to 0.9 eV. 126 reactions' tops moved by 0.15 eV (13% of their mean distance from the gas's level): 12 were lower by 0.2 to 1.3 eV, and 14 higher by 0.2 to 1.0. So the fastest rate at 250 °C moved over a hundredfold on 17 of 75 faces. Both searches share their potentials and their rules for sites, and can miss the same path.", "Outside the rates, energies are electronic ones, extrapolated to no smearing, with no zero-point, thermal or entropy terms and no spin–orbit coupling. They hold for this slab and coverage, and the slab's size wasn't varied for this case.", "These are calculated steps on ideal slabs, and no forecast of whether or where a film grows, even where the methods agree. A rule that we built on such steps called 22 of 50 published cases of selective deposition rightly (44%), where always saying “no selectivity” gets 25."], "doubts": ["This is one patch of 1.5 nm² of one glass, whose sites differ from each other and from other patches'. All of its W is W(VI), where a real native oxide has lower oxides and the metal beneath it, which can take or give electrons."], "on_the_full_layer": {"doubts": ["Some of these results are doubtful; see the notes after them."], "the_layer_alone": {"room_above_the_roomiest_site_Å": 3.1, "gap_eV": {"r²SCAN+rVV10": 2.68, "HSE06-D3(BJ)": 3.57}, "band_edges_from_the_vacuum_eV": {"r²SCAN+rVV10": {"highest_filled": -6.74, "lowest_empty": -4.07}, "HSE06-D3(BJ)": {"highest_filled": -7.41, "lowest_empty": -3.84}}, "dipole_e_Å": 1.42}, "binding": {"value": {"quantity": "adsorption energy of the whole precursor, which is negative where it binds", "eV": {"r²SCAN+rVV10": -0.48, "HSE06-D3(BJ)": -0.51, "optB88-vdW": -0.63, "rev-vdW-DF2": -0.42, "ωB97M-V": -0.51}, "agreement": "The slab's 5 methods with dispersion agree on the sign, and span 0.21 eV, or 44% of r²SCAN+rVV10's value."}, "held_by": "no bond or hydrogen bond, going by distances", "shortest_distances_Å": {"its H to an inhibitor's H": 2.3}, "height_of_its_Ru_above_the_undisturbed_layer's_highest_heavy_atom_Å": 2.1, "bader_charge_of_the_bound_molecule_e": 0.0, "notes": ["HSE06-D3(BJ)'s values are less sure, since the program warned of the bound precursor and the layer alone (dispersion reference change)."]}, "reactions": [{"sort": "addition of the face's O–H to its tmm ligand and its Ru", "equation": "O–H* + Ru(tmm)(CO)₃ → O–Ru(CO)₃(tmm·H)*", "outcome": "DFT converged a saddle, which in the learned potential leads from the whole precursor to the products.", "doubts": ["Its way in between the inhibitors wasn't followed all the way from the gas, and may have a higher point."], "values": [{"quantity": "energy of the saddle, from the layer and the gas apart", "eV": {"r²SCAN+rVV10": 2.42, "HSE06-D3(BJ)": 2.7, "optB88-vdW": 2.35, "rev-vdW-DF2": 2.73, "ωB97M-V": 2.28}, "agreement": "The slab's 5 methods with dispersion agree on the sign, and span 0.45 eV, or 19% of r²SCAN+rVV10's value."}, {"quantity": "barrier, from the bound precursor to the saddle", "eV": {"r²SCAN+rVV10": 2.89, "HSE06-D3(BJ)": 3.21, "optB88-vdW": 2.98, "rev-vdW-DF2": 3.15, "ωB97M-V": 2.79}, "agreement": "The slab's 5 methods with dispersion span 0.42 eV, or 15% of r²SCAN+rVV10's value."}, {"quantity": "that top less the same reaction's on the clean face, each from its own reactants apart, in its own cell and at its own best site, which needn't be the same one", "eV": {"r²SCAN+rVV10": 2.2, "HSE06-D3(BJ)": 2.52, "optB88-vdW": 2.23, "rev-vdW-DF2": 2.37, "ωB97M-V": 2.1}, "agreement": "The slab's 5 methods with dispersion agree on the sign, and span 0.42 eV, or 19% of r²SCAN+rVV10's value."}, {"quantity": "reaction energy with all the products on the surface, from the layer and the gas apart", "eV": {"r²SCAN+rVV10": 2.14, "HSE06-D3(BJ)": 2.45, "optB88-vdW": 2.11, "rev-vdW-DF2": 2.48, "ωB97M-V": 1.98}, "agreement": "The slab's 5 methods with dispersion agree on the sign, and span 0.50 eV, or 23% of r²SCAN+rVV10's value."}], "notes": ["HSE06-D3(BJ)'s values are less sure, since the program warned of the reaction's top, the products on the surface and the layer alone (dispersion reference change)."], "states": [{"state": "the reaction's top", "energy_eV": 2.42, "lengths_Å": {"H100–C155": 1.09, "Ru154–O99": 2.62, "O99–H100": 2.49, "Ru154–C155": 3.04}, "height_of_its_Ru_above_the_undisturbed_layer's_highest_heavy_atom_Å": -0.7, "bonded_neighbours_Å": {"O99": "W45 1.79", "H100": "C155 1.09", "Ru154": "C169 1.82, C165 1.93, C167 1.94, C157 2.20, C156 2.21, C158 2.31", "C155": "H160 1.08, H159 1.09, H100 1.09, C156 1.49"}, "bader_charges_e": {"O99": -1.02, "H100": 0.1, "Ru154": 0.99, "C155": 0.0}, "gap_eV": {"r²SCAN+rVV10": 2.52, "HSE06-D3(BJ)": 3.44}, "dipole_e_Å": 1.91}, {"state": "the products on the surface", "energy_eV": 2.14, "lengths_Å": {"H100–C155": 1.08, "Ru154–O99": 2.17, "O99–H100": 3.29, "Ru154–C155": 3.3}, "height_of_its_Ru_above_the_undisturbed_layer's_highest_heavy_atom_Å": -1.0, "bonded_neighbours_Å": {"O99": "W45 1.81, Ru154 2.17", "H100": "C155 1.08", "Ru154": "C169 1.85, C165 1.93, C167 1.95, C157 2.19, C156 2.28, C158 2.37, O99 2.17", "C155": "H160 1.08, H100 1.08, H159 1.09, C156 1.49"}, "bader_charges_e": {"O99": -1.06, "H100": 0.02, "Ru154": 1.06, "C155": 0.05}, "gap_eV": {"r²SCAN+rVV10": 2.33, "HSE06-D3(BJ)": 3.07}, "dipole_e_Å": 1.74}], "positions_Å": {"the reaction's top": "W45 5.95 5.62 15.53; O99 6.76 5.03 17.01; H100 4.68 3.97 17.85; Ru154 6.49 5.26 19.60; C155 4.92 3.00 18.29; C156 5.84 3.15 19.45; C157 7.26 3.22 19.29; C158 5.31 3.58 20.67; H159 3.98 2.55 18.60; H160 5.38 2.45 17.48; H161 7.89 2.92 20.12; H162 7.67 3.05 18.30; H163 5.85 3.46 21.60; H164 4.23 3.69 20.76; C165 7.61 6.56 18.73; O166 8.16 7.45 18.29; C167 5.30 6.60 20.34; O168 4.67 7.25 21.04; C169 7.43 5.35 21.16; O170 8.04 5.41 22.13"}}, {"sort": "loss of its CO to the gas", "equation": "Ru(tmm)(CO)₃ → Ru(tmm)(CO)₂* + CO", "outcome": "Its products didn't keep their bonds as DFT relaxed them."}], "not_searched": ["No attack on the inhibitor was searched, since none of the usual sorts suits it and this precursor.", "The clean face's reaction Ru(tmm)(CO)₃ → C₇H₅O₃Ru* + H*, by C–H scission wasn't searched here."], "rates": {"celsius": [150, 250, 350], "gas_pressure_Pa": 10, "log10_collisions_with_a_site_per_second": [4.2, 4.2, 4.1], "the_whole_molecule": {"vibrations": "estimated", "entropy_of_adsorption_J_per_mol_K_at_250_C_and_1_bar": -184, "desorption": {"log10_rate_constant_per_second": {"r²SCAN+rVV10": ["at once", "at once", "at once"], "rev-vdW-DF2": ["at once", "at once", "at once"], "optB88-vdW": [11.4, 12.6, "at once"], "HSE06-D3(BJ)": [12.8, "at once", "at once"], "ωB97M-V": [12.8, "at once", "at once"]}}, "log10_share_of_sites_taken_if_it_did_not_react": {"r²SCAN+rVV10": [-9.0, -9.9, -10.5], "rev-vdW-DF2": [-9.7, -10.4, -10.9], "optB88-vdW": [-7.2, -8.5, -9.3], "HSE06-D3(BJ)": [-8.5, -9.5, -10.2], "ωB97M-V": [-8.6, -9.6, -10.2], "spread": [2.5, 1.9, 1.6]}}, "reactions": [{"equation": "O–H* + Ru(tmm)(CO)₃ → O–Ru(CO)₃(tmm·H)*", "note": "By r²SCAN+rVV10 at 150 °C its product mostly falls back, so its rate rests on the assumed further step, and would be higher if that is quicker.", "vibrations": "estimated", "over_its_transition_state_from_the_bound_molecule": {"log10_prefactor_per_second_at_250_C": 11.5, "arrhenius_activation_energy_eV_at_250_C": {"r²SCAN+rVV10": 2.88, "rev-vdW-DF2": 3.13, "optB88-vdW": 2.96, "HSE06-D3(BJ)": 3.2, "ωB97M-V": 2.78}, "log10_rate_constant_per_second": {"r²SCAN+rVV10": [-22.8, -16.2, -11.8], "rev-vdW-DF2": [-25.8, -18.7, -13.8], "optB88-vdW": [-23.8, -17.0, -12.4], "HSE06-D3(BJ)": [-26.6, -19.3, -14.4], "ωB97M-V": [-21.6, -15.2, -10.9], "spread": [5.0, 4.1, 3.5]}}, "log10_reverse_rate_constant_per_second": {"r²SCAN+rVV10": [10.1, 10.7, 11.1], "rev-vdW-DF2": [10.5, 11.0, 11.3], "optB88-vdW": [10.5, 11.0, 11.3], "HSE06-D3(BJ)": [10.4, 10.9, 11.3], "ωB97M-V": [9.8, 10.4, 10.8], "spread": [0.7, 0.6, 0.5]}, "log10_rate_of_first_reaching_its_product_per_site_per_second": {"r²SCAN+rVV10": [-31.7, -26.1, -22.2], "rev-vdW-DF2": [-35.4, -29.1, -24.7], "optB88-vdW": [-31.0, -25.5, -21.7], "HSE06-D3(BJ)": [-35.2, -28.9, -24.5], "ωB97M-V": [-30.2, -24.8, -21.1], "spread": [5.2, 4.3, 3.6]}, "log10_rate_per_site_per_second": {"r²SCAN+rVV10": [-41.9, -36.8, -33.3], "rev-vdW-DF2": [-45.9, -40.0, -36.0], "optB88-vdW": [-41.5, -36.5, -33.0], "HSE06-D3(BJ)": [-45.5, -39.8, -35.8], "ωB97M-V": [-39.9, -35.2, -32.0], "spread": [6.0, 4.8, 4.0]}}]}, "notes_on_the_results": {"doubts": ["D3's coefficients for W switch near these structures, by a step of about 0.13 eV for each such atom, so HSE06-D3(BJ)'s values are less sure."]}}, "on_the_layer_with_one_molecule_missing": {"doubts": ["Some of these results are doubtful; see the notes after them."], "the_layer_alone": {"room_above_the_roomiest_site_Å": 4.2, "gap_eV": {"r²SCAN+rVV10": 2.61, "HSE06-D3(BJ)": 3.47}, "band_edges_from_the_vacuum_eV": {"r²SCAN+rVV10": {"highest_filled": -7.08, "lowest_empty": -4.47}, "HSE06-D3(BJ)": {"highest_filled": -7.72, "lowest_empty": -4.24}}, "dipole_e_Å": 1.09}, "binding": {"value": {"quantity": "adsorption energy of the whole precursor, which is negative where it binds", "eV": {"r²SCAN+rVV10": -0.74, "HSE06-D3(BJ)": -0.82, "optB88-vdW": -0.94, "rev-vdW-DF2": -0.64}, "agreement": "The slab's 4 methods with dispersion agree on the sign, and span 0.30 eV, or 41% of r²SCAN+rVV10's value."}, "held_by": "no bond or hydrogen bond, going by distances", "shortest_distances_Å": {"its H to the face's O": 2.36}, "height_of_its_Ru_above_the_undisturbed_layer's_highest_heavy_atom_Å": 0.9, "bader_charge_of_the_bound_molecule_e": -0.01, "notes": ["HSE06-D3(BJ)'s values are less sure, since the program warned of the bound precursor and the layer alone (dispersion reference change)."]}, "reactions": [{"sort": "addition of the face's O–H to its tmm ligand and its Ru", "equation": "O–H* + Ru(tmm)(CO)₃ → O–Ru(CO)₃(tmm·H)*"}, {"sort": "loss of its CO to the gas", "equation": "Ru(tmm)(CO)₃ → Ru(tmm)(CO)₂* + CO", "outcome": "DFT converged a saddle. On the way in between the inhibitors, the potential found no hump that lay above both its own top of the reaction and a level 1.1 eV under the gas.", "doubts": ["Some of these results are doubtful; see the notes after them."], "values": [{"quantity": "energy of the saddle, from the layer and the gas apart", "eV": {"r²SCAN+rVV10": 0.98, "HSE06-D3(BJ)": 0.95, "optB88-vdW": 0.7, "rev-vdW-DF2": 1.09}, "agreement": "The slab's 4 methods with dispersion agree on the sign, and span 0.39 eV, or 40% of r²SCAN+rVV10's value."}, {"quantity": "barrier, from the bound precursor to the saddle", "eV": {"r²SCAN+rVV10": 1.73, "HSE06-D3(BJ)": 1.77, "optB88-vdW": 1.64, "rev-vdW-DF2": 1.73}, "agreement": "The slab's 4 methods with dispersion span 0.13 eV, or 8% of r²SCAN+rVV10's value."}, {"quantity": "that top less the same reaction's on the clean face, each from its own reactants apart, in its own cell and at its own best site, which needn't be the same one", "eV": {"r²SCAN+rVV10": 0.05, "HSE06-D3(BJ)": -0.1, "optB88-vdW": -0.04, "rev-vdW-DF2": 0.03}, "agreement": "The slab's 4 methods with dispersion disagree on the sign, and span 0.15 eV, about a value near zero."}, {"quantity": "reaction energy with all the products on the surface, from the layer and the gas apart", "eV": {"r²SCAN+rVV10": 0.63, "HSE06-D3(BJ)": 0.63, "optB88-vdW": 0.4, "rev-vdW-DF2": 0.79}, "agreement": "The slab's 4 methods with dispersion agree on the sign, and span 0.39 eV, or 62% of r²SCAN+rVV10's value."}, {"quantity": "reaction energy with its last product in the gas, from the layer and the gas apart", "eV": {"r²SCAN+rVV10": 0.87, "HSE06-D3(BJ)": 0.79, "optB88-vdW": 0.63, "rev-vdW-DF2": 0.93}, "agreement": "The slab's 4 methods with dispersion agree on the sign, and span 0.30 eV, or 34% of r²SCAN+rVV10's value."}], "notes": ["HSE06-D3(BJ)'s values are less sure, since the program warned of the reaction's top, the products on the surface, the surface without what leaves and the layer alone (dispersion reference change)."], "states": [{"state": "the reaction's top", "energy_eV": 0.98, "lengths_Å": {"Ru142–O74": 2.66, "Ru142–C155": 2.77}, "height_of_its_Ru_above_the_undisturbed_layer's_highest_heavy_atom_Å": 0.3, "bonded_neighbours_Å": {"O74": "W29 1.71", "Ru142": "C157 1.87, C153 1.89, C144 2.07, C145 2.13, C146 2.26, C143 2.29", "C155": "O156 1.13"}, "bader_charges_e": {"O74": -0.92, "Ru142": 0.88, "C155": 1.13}, "gap_eV": {"r²SCAN+rVV10": 0.85, "HSE06-D3(BJ)": 1.5}, "dipole_e_Å": 0.89}, {"state": "the products on the surface", "energy_eV": 0.63, "lengths_Å": {"Ru142–O74": 2.22, "Ru142–C155": 3.6}, "height_of_its_Ru_above_the_undisturbed_layer's_highest_heavy_atom_Å": 0.1, "bonded_neighbours_Å": {"O74": "W29 1.73, Ru142 2.22", "Ru142": "C157 1.88, C153 1.88, C144 2.07, C145 2.15, C146 2.25, C143 2.26, O74 2.22", "C155": "O156 1.13"}, "bader_charges_e": {"O74": -0.97, "Ru142": 0.93, "C155": 1.19}, "gap_eV": {"r²SCAN+rVV10": 0.9, "HSE06-D3(BJ)": 1.54}, "dipole_e_Å": 0.78}, {"state": "the surface without what leaves", "energy_eV": 0.87, "lengths_Å": {"Ru142–O74": 2.2}, "height_of_its_Ru_above_the_undisturbed_layer's_highest_heavy_atom_Å": 0.0, "bonded_neighbours_Å": {"O74": "W29 1.73, Ru142 2.20", "Ru142": "C157 1.88, C153 1.88, C144 2.07, C145 2.15, C146 2.24, C143 2.26, O74 2.20"}, "bader_charges_e": {"O74": -0.96, "Ru142": 0.93}, "gap_eV": {"r²SCAN+rVV10": 0.89, "HSE06-D3(BJ)": 1.57}, "dipole_e_Å": 0.82}], "positions_Å": {"the reaction's top": "W29 -4.64 9.77 15.64; O74 -3.79 9.49 17.10; Ru142 -4.15 10.23 19.63; C143 -5.37 8.30 19.42; C144 -5.91 9.33 20.24; C145 -5.11 9.58 21.42; C146 -6.39 10.51 19.62; H147 -5.76 8.15 18.42; H148 -4.91 7.44 19.89; H149 -5.41 10.40 22.08; H150 -4.62 8.75 21.91; H151 -6.73 11.33 20.24; H152 -6.82 10.45 18.63; C153 -2.48 9.41 19.98; O154 -1.52 8.88 20.33; C155 -4.31 12.30 17.79; O156 -4.36 13.42 17.93; C157 -3.66 11.86 20.40; O158 -3.43 12.80 21.04"}, "notes_on_the_results": {"doubts": ["Its saddle wasn't followed down to the reactants and the products."]}}], "not_searched": ["No attack on the inhibitor was searched, since none of the usual sorts suits it and this precursor.", "The clean face's reaction Ru(tmm)(CO)₃ → C₇H₅O₃Ru* + H*, by C–H scission wasn't searched here."], "rates": {"celsius": [150, 250, 350], "gas_pressure_Pa": 10, "log10_collisions_with_a_site_per_second": [4.2, 4.2, 4.1], "the_whole_molecule": {"vibrations": "estimated", "entropy_of_adsorption_J_per_mol_K_at_250_C_and_1_bar": -184, "desorption": {"log10_prefactor_per_second_at_250_C": 17.6, "arrhenius_activation_energy_eV_at_250_C": {"r²SCAN+rVV10": 0.63, "rev-vdW-DF2": 0.52, "optB88-vdW": 0.82, "HSE06-D3(BJ)": 0.7}, "log10_rate_constant_per_second": {"r²SCAN+rVV10": [10.1, 11.5, 12.5], "rev-vdW-DF2": [11.3, 12.5, "at once"], "optB88-vdW": [7.7, 9.6, 10.9], "HSE06-D3(BJ)": [9.2, 10.8, 11.9], "spread": [3.6, 2.9, null]}}, "log10_share_of_sites_taken_if_it_did_not_react": {"r²SCAN+rVV10": [-5.8, -7.3, -8.3], "rev-vdW-DF2": [-7.1, -8.3, -9.2], "optB88-vdW": [-3.5, -5.4, -6.7], "HSE06-D3(BJ)": [-4.9, -6.6, -7.7], "spread": [3.6, 2.9, 2.5]}}, "reactions": [{"equation": "O–H* + Ru(tmm)(CO)₃ → O–Ru(CO)₃(tmm·H)*"}, {"equation": "Ru(tmm)(CO)₃ → Ru(tmm)(CO)₂* + CO", "vibrations": "calculated and estimated", "over_its_transition_state_from_the_bound_molecule": {"log10_prefactor_per_second_at_250_C": 13.9, "arrhenius_activation_energy_eV_at_250_C": {"r²SCAN+rVV10": 1.7, "rev-vdW-DF2": 1.71, "optB88-vdW": 1.61, "HSE06-D3(BJ)": 1.75}, "log10_rate_constant_per_second": {"r²SCAN+rVV10": [-6.4, -2.5, 0.1], "rev-vdW-DF2": [-6.4, -2.6, 0.1], "optB88-vdW": [-5.3, -1.7, 0.8], "HSE06-D3(BJ)": [-6.9, -3.0, -0.3], "spread": [1.6, 1.3, 1.1]}}, "log10_reverse_rate_constant_per_second": {"r²SCAN+rVV10": [9.3, 10.1, 10.6], "rev-vdW-DF2": [9.9, 10.6, 11.0], "optB88-vdW": [10.0, 10.6, 11.1], "HSE06-D3(BJ)": [9.7, 10.4, 10.9], "spread": [0.7, 0.5, 0.5]}, "desorption_of_its_by_product": "at once", "log10_chance_that_a_colliding_molecule_reacts_before_it_leaves": {"r²SCAN+rVV10": [-16.5, -14.0, -12.4], "rev-vdW-DF2": [-17.7, -15.1, -13.2], "optB88-vdW": [-13.0, -11.3, -10.0], "HSE06-D3(BJ)": [-16.1, -13.7, -12.1], "spread": [4.7, 3.8, 3.2]}, "log10_rate_per_site_per_second_if_it_were_the_only_reaction": {"r²SCAN+rVV10": [-12.2, -9.9, -8.2], "rev-vdW-DF2": [-13.5, -10.9, -9.1], "optB88-vdW": [-8.8, -7.1, -5.9], "HSE06-D3(BJ)": [-11.9, -9.6, -8.0], "spread": [4.7, 3.8, 3.2]}}]}, "notes_on_the_results": {"doubts": ["D3's coefficients for W switch near these structures, by a step of about 0.13 eV for each such atom, so HSE06-D3(BJ)'s values are less sure."]}}, "run_times": ["annealing of the layer with the learned potential PET-MAD and D3(BJ), 2 runs (141 to 153 atoms): 362 s each on 16 vCPUs (Intel Xeon).", "search for the precursor's poses on the layer with the learned potential PET-MAD and D3(BJ), 2 runs (158 to 170 atoms): 717 to 1,076 s each on 16 vCPUs (AMD EPYC, Intel Xeon).", "search for the precursor's reaction in the layer with the learned potential PET-MAD and D3(BJ), 4 runs (158 to 170 atoms): 2,285 to 3,270 s each on 16 vCPUs (AMD EPYC, Intel Xeon).", "r²SCAN+rVV10 relaxation of a molecule in the DFT code, with the learned potential PET-MAD choosing the steps, 2 runs (2 to 17 atoms): 14 to 42 s each on 8 vCPUs (AMD EPYC).", "r²SCAN+rVV10 single point of a molecule in the DFT code, with a search for lower electronic states, 2 runs (2 to 17 atoms): 18 to 45 s each on 8 vCPUs (AMD EPYC).", "r²SCAN+rVV10 relaxation, with the learned potential PET-MAD choosing the steps, 16 runs (141 to 170 atoms): 29 to 505 s each on 16 vCPUs (AMD EPYC, Intel Xeon).", "anneals by molecular dynamics, and relaxations with a learned potential, and not DFT, 8 runs (158 to 170 atoms): 71 to 193 s each on one shared H100.", "r²SCAN+rVV10 single point, with a search for lower electronic states, 14 runs (141 to 170 atoms): 114 to 510 s each on 16 vCPUs (AMD EPYC, Intel Xeon).", "r²SCAN+rVV10 search for a saddle in the DFT code, with the learned potential PET-MAD choosing the steps, 7 runs (158 to 170 atoms): 461 to 1,732 s each on 16 vCPUs (AMD EPYC, Intel Xeon).", "rev-vdW-DF2 single point, with a search for lower electronic states, 2 runs (141 to 153 atoms): 50 to 324 s each on 16 vCPUs (AMD EPYC, Intel Xeon).", "optB88-vdW single point, with a search for lower electronic states, 2 runs (141 to 153 atoms): 56 to 64 s each on 16 vCPUs (AMD EPYC).", "HSE06-D3(BJ) single point, with a search for lower electronic states, 2 runs (141 to 153 atoms): 21 to 22 s each on one H100.", "ωB97M-V single point, with a search for lower electronic states (153 atoms): 68 s on one H100.", "rev-vdW-DF2 single point of a molecule in the DFT code, with a search for lower electronic states, 2 runs (2 to 17 atoms): 12 to 36 s each on 8 vCPUs (AMD EPYC).", "optB88-vdW single point of a molecule in the DFT code, with a search for lower electronic states, 2 runs (2 to 17 atoms): 10 to 38 s each on 8 vCPUs (AMD EPYC).", "HSE06-D3(BJ) single point of a molecule in the DFT code, with a search for lower electronic states (17 atoms): 16 s on one H200.", "ωB97M-V single point of a molecule in the DFT code, with a search for lower electronic states (17 atoms): 24 s on one H200.", "HSE06-D3(BJ) single point of a molecule in the DFT code, with a search for lower electronic states (2 atoms): 11 s on 8 vCPUs (AMD EPYC).", "ωB97M-V single point of a molecule in the DFT code, with a search for lower electronic states (2 atoms): 28 s on 8 vCPUs (AMD EPYC).", "rev-vdW-DF2 single points on 6 structures in the DFT code, with a search for lower electronic states, 2 runs (158 to 170 atoms): 477 to 1,267 s each on 16 vCPUs (AMD EPYC, Intel Xeon).", "optB88-vdW single points on 6 structures in the DFT code, with a search for lower electronic states, 2 runs (158 to 170 atoms): 477 to 1,593 s each on 16 vCPUs (AMD EPYC, Intel Xeon).", "HSE06-D3(BJ) single points on 6 structures in the DFT code, with a search for lower electronic states, 2 runs (158 to 170 atoms): 130 to 155 s each on one H100.", "ωB97M-V single points on 6 structures in the DFT code, with a search for lower electronic states (170 atoms): 434 s on one H100.", "r²SCAN+rVV10 force constants by finite differences in the DFT code, 3 runs (141 to 158 atoms): 115 to 2,850 s each on 16 vCPUs (Intel Xeon).", "r²SCAN+rVV10 force constants by finite differences in the DFT code (17 atoms): 810 s on 8 vCPUs (AMD EPYC)."]}